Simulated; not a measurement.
{"formula": "AlPO4", "space_group": "P2/c", "property": "band gap under pressure", "method": {"name": "r²SCAN, from cells of slightly less and more volume with the shape and atoms relaxed, at 0 K", "program": "dft", "known_error": "In our tests of r²SCAN on nine mostly stiff crystals without moments, the gap's dE/d ln V was on average 1.0 eV from the measured one and its dE/dP 7 meV per GPa, though a soft crystal's error per GPa can be many times that."}, "notes": ["The remaining notes are on the crystal's structure and ground state.", "The gap in r²SCAN is typically 20 to 30% too narrow, by our tests."], "values": {"gap_slope_with_pressure_meV_per_GPa": 130, "gap_slope_with_log_volume_eV": -2.92, "least_direct_gap_slope_with_log_volume_eV": -2.8, "hydrostatic_bulk_modulus_GPa": 22.4}, "measured": ["Measured on AlPO4 (phase not stated): bulk modulus 36 GPa.", "Measured on AlPO4 (α-quartz type, P3121): bulk modulus 29.3 GPa (298 K, adiabatic, Hill average from single-crystal constants, ultrasonic pulse)."], "structure": {"cell": {"a": 10.88, "b": 4.872, "c": 8.74, "beta": 90.26}, "sites": [["Al", "2e", 0, 0.0372, 0.25], ["Al", "4g", 0.3342, 0.2446, 0.9844], ["P", "2f", 0.5, 0.4623, 0.25], ["P", "4g", 0.1668, 0.2605, 0.5154], ["O", "4g", 0.0689, 0.2374, 0.3904], ["O", "4g", 0.1145, 0.1649, 0.6683], ["O", "4g", 0.205, 0.4395, 0.0307], ["O", "4g", 0.2809, 0.0916, 0.4731], ["O", "4g", 0.3977, 0.3546, 0.8127], ["O", "4g", 0.4473, 0.2777, 0.1247]], "relaxed_in": "r²SCAN", "starting_structure": "a measured one from the Crystallography Open Database"}, "ground_state": {"method": "r²SCAN", "program": "dft", "energy_above_hull_meV_per_atom": 0, "band_gap_eV": 6.53, "magnetic_order": "none"}, "notes_on_the_results": {"notes": ["With 2% less and more volume (steps of 0.02 in ln V), and the shape and atoms relaxed, the pressure changes by +0.48 and −0.41 GPa, which is a bulk modulus of 22.4 GPa. Each 1% of volume changes a by 0.20%, b by 0.41% and c by 0.39%, and the angles too.", "The r²SCAN gap changes by +59 meV when squeezed and by −57 meV when stretched, so dE/d ln V is −2.92 eV and dE/dP is 130.3 meV per GPa.", "The least direct gap changes by +57 meV when squeezed and by −55 meV when stretched, so its dE/d ln V is −2.80 eV and its dE/dP is 125.4 meV per GPa."]}, "run_times": {"this_property": ["r²SCAN relaxation in a fixed cell, 9 runs (36 atoms, 96 k-points): from 23 s (3 steps) to 87 s (6 steps) on 16 vCPUs, summing to 5.9 min.", "r²SCAN single point with band energies, 3 runs (36 atoms, 24 k-points): from 11 s to 14 s (both of those: bands at 32 k-points) on 16 vCPUs (AMD EPYC), summing to 37 s.", "Together these used 1.7 vCPU-hours."]}}